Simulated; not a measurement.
{"formula": "B4C", "space_group": "Cm", "property": "sound speeds, the Debye temperature, and rough estimates of the thermal conductivity", "method": {"name": "Christoffel's equation for sound, starting from the crystal as relaxed in AM05", "program": "VASP 6.6.1", "run_in": "AM05", "by_quantity": ["Debye temperature, longitudinal speed of sound, transverse speed of sound: AM05, from the elastic constants"], "in_general": "The elastic constants, from strained cells in the ground state's own method, give the speeds and the Debye temperature. Cahill's model gives the conductivity of a glass, and Slack's formula a rough one for the crystal, with no scattering calculated and the anharmonicity guessed from Poisson's ratio. In our test on 51 measured crystals, with r²SCAN's elastic constants, Slack's was typically off by a factor of 2.6, either way. The ground state's own program gives the stresses. Our own scripts fit the elastic constants to them, and apply the published formulas.", "caveats": ["Real boron carbide has mostly B₁₁C icosahedra and C–B–C chains, and is rhombohedral because the C takes different places in different icosahedra. In this ordered monoclinic model it always takes the same."]}, "values": {"longitudinal_sound_speed_of_a_polycrystal_in_km/s": 14.06, "shear_sound_speed_of_a_polycrystal_in_km/s": 8.77, "Debye_mean_of_the_sound_speeds_in_km/s": 9.61, "highest_sound_speed_in_any_direction_in_km/s": 15.04, "lowest_sound_speed_in_any_direction_in_km/s": 7.66, "acoustic_impedance_of_a_polycrystal_in_MRayl": 36.0, "Debye_temperature_from_the_elastic_constants_in_K": 1485, "least_lattice_thermal_conductivity_at_300_K_by_Cahill's_model_in_W/(m_K)": 1.87, "lattice_thermal_conductivity_at_300_K_by_Slack's_formula_in_W/(m_K)": 85.4}, "structure": {"cell": {"a": 8.741, "b": 5.577, "c": 5.027, "beta": 118.73}, "sites": [["B", "2a", 0, 0, 0], ["B", "2a", 0.1847, 0, 0.6573], ["B", "2a", 0.3825, 0, 0.6308], ["B", "2a", 0.6932, 0, 0.8065], ["B", "4b", 0.0246, 0.1625, 0.3246], ["B", "4b", 0.1324, 0.2568, 0.1177], ["B", "4b", 0.2502, 0.2545, 0.5141], ["B", "4b", 0.3558, 0.1609, 0.303], ["C", "2a", 0.1962, 0, 0.9947], ["C", "2a", 0.5713, 0, 0.9224], ["C", "2a", 0.8186, 0, 0.7004]], "relaxed_in": "AM05", "starting_structure": "a calculated one from the Materials Project"}, "notes_on_the_results": {"notes": ["Sound, from the elastic constants by VASP's AM05: in a polycrystal 14.06 km/s lengthwise and 8.77 in shear, from a bulk modulus of 244 GPa, a shear modulus of 197 GPa and a density of 2.56 g/cm³. Its acoustic impedance is 36.0 MRayl.", "The three waves' speeds in km/s are 14.01, 8.53 and 8.49 along a; 14.59, 9.47 and 7.75 along b; 13.89, 9.67 and 8.00 along c. Over all directions they range from 7.66 to 15.04.", "Debye temperature: 1485 K, from a mean speed of 9.61 km/s, which is over the single crystal's directions and weights the slowest waves most.", "Cahill's model gives 1.87 W/(m K) at 300 K for the conductivity that its lattice would have as a glass, which is roughly the least that it could have.", "Slack's formula gives 85 W/(m K) at 300 K, for 15 atoms in the primitive cell and a Grüneisen parameter of 1.22, which is only guessed from Poisson's ratio, 0.18. No scattering of phonons was calculated."]}, "run_times": {"this_calculation": ["The learned potential PET-OMat, finite-difference Hessian to precondition DFT's relaxation, 9 runs (15 atoms): 11 to 19 s each on 4 vCPUs (AMD EPYC), summing to 2.4 min.", "VASP, AM05 relaxation in a fixed cell for the elastic constants, 9 runs (15 atoms, 180 k-points): from 42 s (2 steps) to 73 s (3 steps) on 32 vCPUs, summing to 9.5 min.", "Together these used 5.2 vCPU-hours."]}}